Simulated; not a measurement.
{"formula": "SrH2Br4", "space_group": "I-42d", "property": "spin–orbit splittings at the band edges", "method": {"name": "r²SCAN with spin–orbit coupling", "program": "dft", "known_error": "In our tests on 11 semiconductors with no atom heavier than tellurium, r²SCAN's split-off energies were typically 5% under the measured ones (in Carrier and Wei, arXiv:cond-mat/0403409), while its gaps are usually too narrow, and its spin splittings have had only one test against measurement (Sakano et al., arXiv:1205.3005)."}, "notes": ["The bands, and so the gap, were made self-consistent with spin–orbit coupling, with no atom moved.", "The remaining notes are on the crystal's structure and ground state.", "The gap of a halide in r²SCAN+rVV10 is typically 25 to 35% too narrow, by our tests."], "caution": "Some of these results are doubtful; see the notes after them.", "values": {"r²SCAN_gap_without_the_coupling_eV": 4.64, "r²SCAN_gap_with_the_coupling_eV": 4.57, "valence_top_at": "Γ", "conduction_bottom_at": "Γ", "valence_spin_splitting_meV": 0, "valence_spin_splitting_coefficient_α_eV_Å": "under 0.05", "conduction_spin_splitting_meV": 0, "conduction_spin_splitting_coefficient_α_eV_Å": "under 0.05"}, "structure": {"cell": {"a": 9.418, "c": 7.97}, "sites": [["Sr", "4a", 0, 0, 0], ["H", "8d", 0.306, 0.25, 0.125], ["Br", "16e", 0.0709, 0.6926, 0.9037]], "relaxed_in": "r²SCAN+rVV10", "starting_structure": "a calculated one from the Alexandria database"}, "ground_state": {"method": "r²SCAN+rVV10", "program": "dft", "energy_above_hull_meV_per_atom": 50, "magnetic_order": "none"}, "notes_on_the_results": {"notes": ["Without the coupling, the valence edge at Γ has three levels within 259 meV. With it, the second pair of levels there lies 235 meV lower than the first, and the third 362 meV lower. The closest fit to one threefold level has a split-off energy of 169 meV. That doesn't count as a value, since without the coupling another level lies only 241 meV beyond them, and may be among those pairs.", "Without the coupling, the conduction edge isn't a threefold level that lies clear of the other bands, so it gets no split-off energy.", "Spins at the valence edge: the band's two branches lie within 1 meV of each other. Near Γ they have no splitting that is linear in k, or one with a coefficient under 0.05 eV Å. The fit gives about 0.042, which is too small to be resolved here.", "Spins at the conduction edge: the band's two branches lie within 1 meV of each other. Near Γ they have no splitting that is linear in k, or one with a coefficient under 0.05 eV Å."]}, "run_times": {"this_property": ["r²SCAN single point, 2 runs (14 atoms): 4 s (3×3×3 k-mesh) and 9 s (5×5×5 k-mesh) on 4 vCPUs (Intel Xeon).", "r²SCAN single point with band energies, 2 runs (14 atoms, 3×3×3 k-mesh): 5 s (bands at 3 k-points) and 16 s (bands at 36 k-points) on 4 vCPUs (Intel Xeon).", "r²SCAN+SOC single point with band energies (14 atoms, 3×3×3 k-mesh, with a search for the band edges over many further k-points): 25 s on 16 vCPUs (Intel Xeon).", "Together these used 8.9 vCPU-minutes."]}}